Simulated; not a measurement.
{"formula": "Mn3Sn2", "space_group": "Pnma", "property": "magnetic moments under pressure", "method": {"name": "r²SCAN, from cells of slightly less and more volume with the shape and atoms relaxed, at 0 K", "program": "dft", "known_error": "In our tests of r²SCAN on three strongly magnetic metals, the net moment's fall with pressure was within 12% of the measured one in two of them, but three times too small in YFe₂, and in 29 crystals whose d ln m/d ln V was 1 or more, another meta-GGA found no magnetic order in half, and typically differed by a factor of two in the rest."}, "notes": ["r²SCAN can give V, Cr or Mn moments that are too large, or that the real metal lacks, and may then make it far too soft. In one test, on ten metals in which a third or more of the atoms were of those elements and had at least 1 μB, three bulk moduli were 24 to 43% below the measured ones, and the rest within 18%.", "The values leave out spin–orbit coupling.", "The remaining notes are on the crystal's structure and ground state.", "r²SCAN can give a metal moments that are too large, or that the real one lacks, and can choose the wrong order.", "r²SCAN's large moments on Mn made several metals' volumes over 5% too large in our tests."], "caution": "Some of these results are doubtful; see the notes after them.", "structure": {"cell": {"a": 7.609, "b": 5.597, "c": 8.669}, "sites": [["Mn", "4c", 0.0892, 0.25, 0.1209], ["Mn", "8d", 0.2339, 0.5074, 0.8691], ["Sn", "4c", 0.4019, 0.25, 0.6408], ["Sn", "4c", 0.4388, 0.25, 0.0954]], "relaxed_in": "r²SCAN", "starting_structure": "a calculated one from the Materials Project"}, "values": {"log_moment_slope_with_log_volume": 0.67, "hydrostatic_bulk_modulus_GPa": 66.6}, "ground_state": {"method": "r²SCAN", "program": "dft", "energy_above_hull_meV_per_atom": 0, "magnetic_order": "ferromagnetic", "kind_of_order_is_decided_in_this_method": false}, "notes_on_the_results": {"notes": ["With 2% less and more volume (steps of 0.02 in ln V), and the shape and atoms relaxed, in the same magnetic order, the pressure changes by +1.45 and −1.21 GPa, which is a bulk modulus of 66.6 GPa. Each 1% of volume changes a by 0.30%, b by 0.34% and c by 0.35%.", "The integral of the spin density's size, which is 2.39 μB per atom, changes by −1.30% when squeezed and by +1.38% when stretched, so d ln m/d ln V is 0.67. The net moment changes by −0.129 and +0.150 μB per formula unit.", "Its elastic constants give a hydrostatic bulk modulus of 70.4 GPa instead, so the modulus and any slopes are rough.", "The remaining notes are on the crystal's structure and ground state.", "Learned potentials relaxed some other structures of this formula and put them higher, and DFT didn't calculate them, so one may still be lower.", "The magnetic order is undecided, since the lowest states are too close to rank with confidence."]}, "run_times": {"this_property": ["r²SCAN relaxation in a fixed cell, 6 runs (20 atoms, 240 k-points, spin-polarised): from 48 s to 97 s (both of those: 3 steps) on 16 vCPUs (AMD EPYC), summing to 7.5 min."]}}